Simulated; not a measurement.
{"formula": "CsK2TeCl", "space_group": "Cmcm", "property": "relaxed structure and formation energy", "method": {"name": "r²SCAN+rVV10", "program": "dft"}, "notes": ["A learned potential took the relaxation's first steps, and DFT finished it. No distortion of lower symmetry was looked for, except any that an order of spins or orbitals brings, so the crystal may be unstable against one.", "The values with spin–orbit coupling rest on a further run, with no atom moved. All the others leave it out.", "The hull is built from a list of measured and predicted phases of these elements, in the same method. Most of those were relaxed by a learned potential and then loosely by DFT, which in a few left the potential's cell as it was.", "The formation energy is relative to bcc Cs, bcc K, trigonal Te and Cl₂ molecules.", "Our list of phases has no other structure of this formula, so none was compared.", "The gap in r²SCAN+rVV10 is typically 20 to 30% too narrow, by our tests."], "values": {"formation_energy_eV_per_atom": -1.603, "energy_above_hull_meV_per_atom": 74, "cohesive_energy_eV_per_atom": 2.89, "band_gap_eV": 2.2, "gap_is_direct": true, "least_direct_gap_eV": 2.2, "density_g_per_cm3": 2.89, "volume_Å3_per_atom": 43.0, "magnetic_order": "none", "formation_energy_with_spin_orbit_eV_per_atom": -1.6, "band_gap_with_spin_orbit_eV": 2.12, "least_direct_gap_with_spin_orbit_eV": 2.12, "dimensions_of_bonding": 3, "is_polar": false, "nearest_neighbours_Å": {"K–Cl": 2.98, "K–Te": 3.43, "Cs–Cl": 3.7}, "neighbours": {"Cs": "4 Cl at 3.70 Å and 2 Te at 4.05 Å [CsCl₄Te₂ trigonal prism]", "K": "1 Cl at 2.98 Å and 3 Te at 3.43 Å [KClTe₃ tetrahedron, angles 94 to 121°]", "Te": "6 K at 3.43 Å and 2 Cs at 4.05 Å", "Cl": "2 K at 2.98 Å (180° apart) and 4 Cs at 3.70 Å"}, "shortest_distances_of_other_pairs_Å": {"K–K": 3.74}, "lowest_mixture_of_other_formulas": [{"formula": "CsKTe", "space_group": "Pnma", "share_of_atoms": 0.6, "formation_energy_eV_per_atom": -1.27, "structure_is_from": "OQMD"}, {"formula": "KCl", "space_group": "Fm-3m", "share_of_atoms": 0.4, "formation_energy_eV_per_atom": -2.288, "structure_is_from": "the Materials Project"}], "energy_above_that_mixture_meV_per_atom": 74}, "structure": {"cell": {"a": 5.019, "b": 16.934, "c": 10.118}, "sites": [["Cs", "4c", 0, 0.4422, 0.25], ["K", "8f", 0, 0.1716, 0.0651], ["Te", "4c", 0, 0.7541, 0.25], ["Cl", "4a", 0, 0, 0]], "relaxed_in": "r²SCAN+rVV10", "before_relaxation": {"source": "a calculated one from the Alexandria database", "space_group": "Cmcm", "cell": {"a": 5.099, "b": 17.316, "c": 10.311}, "sites": [["Cs", "4c", 0, 0.4379, 0.25], ["K", "8f", 0, 0.1713, 0.0647], ["Te", "4c", 0, 0.7536, 0.25], ["Cl", "4a", 0, 0, 0]]}}, "notes_on_the_results": {"notes": ["No moments survive from a start with parallel spins.", "The band gap is direct, at Γ. The valence bands are as high at the zone-boundary point k = (0, 1, 0), to within 0.01 eV. Here k is in the reciprocal axes of the conventional cell."], "on_the_method": {"known_error": "On compounds with a large volume per atom in our tests, it missed measured formation enthalpies by 0.06 eV per atom and volumes by 1.7% on average. Its competing phases and elements may have used any of our builds. Put on one zero, their energies agreed within 0.13 meV per atom in nine of ten, but about one magnetic run in fifty ended in another state."}}, "run_times": {"relaxation_and_ground_state": ["The learned potential PET-MAD, first guess at the structure, which DFT may not use (10 atoms): 14 s on 4 vCPUs (AMD EPYC).", "r²SCAN+rVV10 single point, 2 runs (10 atoms): 10 s (16 k-points) and 40 s (24 k-points, spin-polarised) on 4 vCPUs (Intel Xeon).", "r²SCAN+rVV10 relaxation (10 atoms, 24 k-points, 5 steps): 31 s on 4 vCPUs (Intel Xeon).", "r²SCAN+rVV10 relaxation (10 atoms, 96 k-points, 2 steps): 11 s on 16 vCPUs (Intel Xeon).", "r²SCAN+rVV10 single point with band energies (10 atoms, 24 k-points, bands at 49 k-points): 11 s on 16 vCPUs (Intel Xeon).", "r²SCAN+rVV10 single point with band energies (10 atoms, 24 k-points, bands at 8 k-points): 17 s on 4 vCPUs (Intel Xeon).", "r²SCAN+rVV10+SOC single point with band energies (10 atoms, 16 k-points, bands at 11 k-points): 8 s on 16 vCPUs (Intel Xeon).", "Together these used 15 vCPU-minutes."]}}